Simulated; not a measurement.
{"material": "amorphous SiO₂/largely crystalline HfO₂ with an oxide layer of 75% Gd and 25% Dy", "family": "dipole layers between amorphous silica and largely crystalline hafnia", "design": {"dopant": "Dy", "codopant": "Gd", "share": 75}, "added_cations_1e14_per_cm2": {"Dy": 1.81, "Gd": 5.44}, "method": "Learned potentials made this structure. NEP89 quenched the two films, and PET-MAD relaxed them, and then, with every mass set to 25 u, melted the middle of the stack at 5000 K, held it at 3200 K for 4.5 ps, cooled it to 1400 K in 9 ps and then to 100 K, and relaxed it. r²SCAN in VASP at 420 eV (PAW, Γ point, dipole correction) then relaxed it for up to 12 steps, towards 0.12 eV/Å. Atoms tagged 0 stayed where the potentials put them, and those tagged 2 moved as one body. A threshold shift is the vacuum step of a blank, which is the same stack with a layer of HfO₂, less this stack's. The learned potential is poor for open 4f shells, so it melted Y in place of Dy, and only the DFT relaxation tells the two apart. There Dy is trivalent, with its 4f electrons held in the core, so their levels are left out of the gap. The learned potential is poor for open 4f shells, so it melted Y in place of Gd, and only the DFT relaxation tells the two apart. There Gd is trivalent, with its 4f electrons held in the core, so their levels are left out of the gap. Our DFT code has no PAW file of Eu, Gd or Yb with 4f in the core, so VASP calculated these cells. The undoped ones are our DFT code's.", "check_against_measurements": "This method missed its check: for six elements, differences between mean shifts were 0.32 V off, where 0.25 was allowed and predicting no change gives 0.44. That supports a large change's direction, and not its size. The other quantities are unchecked. Measured with Dy alone, in other stacks: about −0.25 V from a 1 nm cap, of which an unknown share reached the interface (Van Elshocht et al., Journal of Vacuum Science and Technology B 27, 209, 2009). Measured with Gd alone, in other stacks: about −0.35 V from a cap of unknown dose, though +0.11 V without the gate's silicon overlayer (Caraveo-Frescas et al., Applied Physics Letters, 2012).", "limits": "There is no silicon channel, gate metal or fixed charge, and the layer was put at the interface by hand. The potentials have no explicit long-range electrostatics. PET-MAD's energies favour large dipoles more than r²SCAN's do, so it probably exaggerates differences between layers. The slab's free faces can set its gap. The melt's height is fixed by an assumed volume for each oxide, which the added thickness mostly repeats.", "note": "This is one small glass. Its step scatters from glass to glass by 0.6 to 1.2 V, depending on the layer, so only the mean of many is a prediction. A state's shares are of its weight inside VASP's PAW spheres, and another division would give other shares.", "caution": "Some of these results are doubtful; see the notes after them.", "zero_of_the_shifts": "The blank only adds HfO₂ to HfO₂, which should shift nothing, yet its vacuum step lies 0.26 ± 0.05 V from that of the stack with no layer, for an unknown cause. So the zero of these shifts is unsure by about that much, and those from the blank were mostly more negative than the measured ones.", "threshold_shift_of_all_cells_V": {"mean": -0.475, "standard_error": 0.069, "cells": 128, "mean_from_the_stack_with_no_layer": -0.21}, "r2SCAN": {"vacuum_step_hafnia_less_silica_eV": -1.775, "slab_gap_eV": 4.03, "highest_filled_state_shares": {"O": 0.95, "Si": 0.01, "Hf": 0.01, "Dy": 0.01, "Gd": 0.02}, "lowest_empty_state_shares": {"O": 0.16, "Si": 0.0, "Hf": 0.84, "Dy": 0.0, "Gd": 0.0}, "threshold_shift_V": 0.672, "largest_force_left_eV_per_angstrom": 0.164, "dopants": {"Dy": {"effective_coordination_number": 4.62, "oxygen_bond_angstrom": 2.196, "share_of_its_oxygens_on_Si": 0.5, "share_of_its_oxygens_on_Hf": 0.3}, "Gd": {"effective_coordination_number": 5.45, "oxygen_bond_angstrom": 2.297, "share_of_its_oxygens_on_Si": 0.38, "share_of_its_oxygens_on_Hf": 0.58}}, "Si_O_Si_bridges": 43, "oxygens_on_one_Si": 11, "O_O_bonds": 0}, "structure_from_the_learned_potentials": {"cell_angstrom": [10.5, 10.5, 29.0], "elements": "O Si O Si O O Si Si O Si O Si O O O O Si O O O O Si Si O O O Si O O O O O Si O O O O Si O O O O Si O O Si Si Si O O O Si O O Si O O O O O O Si Si O O O O O Si Si Si Si O O O O O Hf O Hf O Hf O O O O Hf O O O Hf O O O Hf Hf O O O O O Hf O O O Hf O O O O O Hf Hf Hf Hf Hf Hf O O Hf O O O O Hf Hf O Hf O O Hf O Hf O O O O Hf Hf Hf O O O O Dy O Gd O O O Gd O O O O O Dy O Gd Gd Gd O O Gd", "tags": "11000111100000111010100001100110101010001001010000001100100111111111110012121112111122121221121111122122122212211212212221221212222211112212121111111111111111111111", "positions_angstrom": [[9.032, 5.334, 20.089], [6.724, 1.231, 10.547], [5.775, 4.204, 5.466], [0.482, 7.724, 6.109], [7.397, 4.171, 7.476], [3.131, 3.823, 9.85], [4.48, 10.328, 11.642], [2.159, 3.731, 15.146], [9.175, 2.092, 13.828], [7.151, 4.893, 6.029], [1.87, 5.605, 8.344], [2.647, 4.184, 8.355], [4.549, 8.046, 6.367], [10.038, 4.964, 7.34], [5.202, 1.15, 11.103], [7.546, 7.743, 9.704], [6.408, 6.571, 9.775], [0.224, 9.252, 5.565], [1.515, 8.25, 10.57], [6.677, 8.81, 7.48], [5.632, 9.358, 12.352], [1.114, 0.074, 6.017], [10.056, 5.0, 5.709], [2.691, 8.866, 8.27], [0.391, 0.531, 7.386], [1.89, 4.96, 11.893], [2.24, 3.584, 11.191], [0.072, 7.45, 7.685], [1.223, 1.496, 5.236], [10.104, 5.745, 9.832], [0.958, 2.817, 10.517], [8.544, 4.627, 5.205], [2.427, 9.299, 9.796], [0.797, 4.043, 5.229], [2.912, 2.481, 12.188], [3.434, 2.932, 5.52], [6.993, 10.313, 9.772], [5.918, 7.465, 6.998], [4.088, 4.281, 7.619], [10.306, 6.548, 5.227], [3.787, 7.691, 13.066], [8.363, 1.619, 7.57], [0.286, 5.98, 8.365], [6.882, 2.485, 9.537], [2.669, 10.062, 6.071], [8.374, 2.814, 12.639], [9.507, 0.617, 8.193], [7.537, 9.067, 8.826], [5.611, 6.534, 8.29], [2.092, 7.518, 6.057], [8.942, 9.605, 8.298], [4.738, 3.371, 6.423], [7.629, 1.585, 11.844], [9.825, 1.026, 9.751], [7.131, 2.637, 7.96], [1.788, 3.089, 7.482], [9.208, 6.25, 12.132], [5.706, 2.26, 7.193], [6.842, 6.506, 6.061], [7.441, 3.847, 13.57], [3.925, 9.407, 10.445], [0.708, 1.226, 10.591], [5.279, 7.714, 12.461], [7.4, 5.341, 10.211], [9.049, 3.757, 11.476], [0.245, 7.979, 17.728], [1.74, 3.013, 16.62], [1.835, 0.316, 9.862], [2.04, 1.462, 13.15], [8.905, 5.253, 10.862], [1.808, 2.898, 5.845], [3.081, 8.616, 6.705], [8.682, 0.249, 15.727], [1.978, 8.867, 23.791], [5.963, 1.016, 14.686], [5.478, 8.865, 23.787], [3.61, 0.147, 17.858], [0.104, 6.794, 19.551], [1.233, 7.799, 13.975], [3.729, 2.467, 23.353], [10.443, 3.048, 18.993], [2.884, 9.087, 14.344], [9.186, 3.241, 16.457], [1.936, 5.292, 20.097], [3.731, 3.937, 21.962], [7.231, 3.936, 21.971], [5.683, 4.001, 18.388], [1.987, 6.424, 23.736], [1.86, 7.796, 19.766], [0.228, 3.94, 21.975], [7.228, 2.463, 23.358], [0.411, 0.251, 17.825], [5.43, 10.443, 20.176], [8.978, 6.423, 23.743], [3.717, 6.571, 19.565], [0.353, 1.216, 19.607], [5.589, 7.675, 19.424], [8.795, 7.861, 19.416], [0.286, 5.437, 17.961], [1.982, 3.616, 23.783], [7.233, 1.21, 21.772], [3.753, 1.058, 19.676], [3.737, 6.465, 21.777], [0.221, 1.214, 21.777], [6.978, 0.113, 18.048], [5.481, 5.054, 22.259], [0.226, 9.185, 21.977], [7.232, 6.463, 21.78], [5.714, 2.902, 16.75], [3.727, 9.185, 21.97], [8.977, 3.614, 23.791], [9.013, 4.211, 18.162], [1.826, 4.037, 18.446], [3.73, 7.716, 23.364], [1.953, 9.124, 18.146], [0.228, 7.718, 23.371], [8.979, 5.055, 22.267], [1.96, 10.422, 20.065], [5.48, 1.171, 23.723], [7.229, 7.715, 23.367], [3.728, 1.21, 21.771], [8.998, 0.388, 19.989], [7.231, 9.182, 21.973], [5.48, 6.421, 23.737], [0.771, 6.98, 15.809], [0.227, 2.467, 23.361], [4.56, 9.416, 15.414], [5.48, 10.299, 22.254], [0.231, 6.466, 21.785], [8.977, 8.866, 23.795], [1.977, 10.302, 22.26], [5.476, 3.613, 23.784], [7.241, 6.617, 19.698], [1.96, 8.734, 16.122], [5.215, 2.412, 19.511], [7.596, 2.987, 18.924], [1.977, 1.175, 23.728], [8.977, 10.303, 22.261], [7.059, 1.201, 19.647], [1.982, 5.056, 22.261], [2.273, 2.417, 19.494], [8.975, 1.172, 23.734], [1.711, 5.281, 15.323], [3.748, 4.892, 18.239], [7.437, 2.338, 15.402], [1.265, 2.81, 14.078], [4.22, 1.476, 15.82], [3.672, 3.327, 14.905], [5.516, 5.247, 20.147], [9.425, 6.714, 15.319], [5.351, 9.041, 17.673], [3.309, 0.077, 12.756], [7.096, 8.468, 16.505], [5.438, 6.897, 11.045], [2.062, 0.596, 14.639], [3.522, 7.798, 17.972], [1.029, 6.837, 12.035], [6.455, 7.349, 13.537], [8.033, 5.944, 13.95], [8.803, 9.439, 17.539], [0.019, 1.559, 15.602], [7.235, 5.401, 18.025], [0.8, 0.864, 12.206], [6.739, 9.528, 14.652]]}, "structure_after_r2SCAN": {"cell_angstrom": [10.5, 10.5, 29.0], "elements": "O Si O Si O O Si Si O Si O Si O O O O Si O O O O Si Si O O O Si O O O O O Si O O O O Si O O O O Si O O Si Si Si O O O Si O O Si O O O O O O Si Si O O O O O Si Si Si Si O O O O O Hf O Hf O Hf O O O O Hf O O O Hf O O O Hf Hf O O O O O Hf O O O Hf O O O O O Hf Hf Hf Hf Hf Hf O O Hf O O O O Hf Hf O Hf O O Hf O Hf O O O O Hf Hf Hf O O O O Dy O Gd O O O Gd O O O O O Dy O Gd Gd Gd O O Gd", "tags": "11000111100000111010100001100110101010001001010000001100100111111111110012121112111122121221121111122122122212211212212221221212222211112212121111111111111111111111", "positions_angstrom": [[8.694, 5.061, 19.931], [6.641, 1.195, 10.496], [5.775, 4.204, 5.466], [0.482, 7.724, 6.109], [7.397, 4.171, 7.476], [3.118, 3.802, 9.847], [4.41, 10.285, 11.626], [1.96, 3.606, 15.055], [9.093, 1.979, 13.72], [7.151, 4.893, 6.029], [1.87, 5.605, 8.344], [2.647, 4.184, 8.355], [4.549, 8.046, 6.367], [10.038, 4.964, 7.34], [5.127, 1.104, 11.07], [7.518, 7.743, 9.717], [6.388, 6.555, 9.755], [0.224, 9.252, 5.565], [1.398, 8.253, 10.512], [6.677, 8.81, 7.48], [5.538, 9.267, 12.296], [1.114, 0.074, 6.017], [10.056, 5.0, 5.709], [2.691, 8.866, 8.27], [0.391, 0.531, 7.386], [1.852, 4.915, 11.888], [2.214, 3.548, 11.171], [0.072, 7.45, 7.685], [1.223, 1.496, 5.236], [10.086, 5.735, 9.836], [0.928, 2.805, 10.476], [8.544, 4.627, 5.205], [2.36, 9.286, 9.773], [0.797, 4.043, 5.229], [2.851, 2.412, 12.148], [3.434, 2.932, 5.52], [6.933, 10.296, 9.729], [5.918, 7.465, 6.998], [4.088, 4.281, 7.619], [10.306, 6.548, 5.227], [3.593, 7.642, 12.912], [8.363, 1.619, 7.57], [0.286, 5.98, 8.365], [6.832, 2.474, 9.527], [2.669, 10.062, 6.071], [8.319, 2.72, 12.53], [9.507, 0.617, 8.193], [7.537, 9.067, 8.826], [5.611, 6.534, 8.29], [2.092, 7.518, 6.057], [8.942, 9.605, 8.298], [4.738, 3.371, 6.423], [7.572, 1.483, 11.778], [9.779, 1.027, 9.745], [7.131, 2.637, 7.96], [1.788, 3.089, 7.482], [9.115, 6.148, 12.136], [5.706, 2.26, 7.193], [6.842, 6.506, 6.061], [7.329, 3.702, 13.44], [3.841, 9.364, 10.446], [0.674, 1.214, 10.544], [5.106, 7.636, 12.364], [7.369, 5.315, 10.172], [9.004, 3.671, 11.383], [0.018, 7.718, 17.602], [1.486, 2.843, 16.49], [1.8, 0.316, 9.809], [1.944, 1.398, 13.089], [8.858, 5.194, 10.83], [1.808, 2.898, 5.845], [3.081, 8.616, 6.705], [8.424, 0.031, 15.538], [1.642, 8.567, 23.59], [5.738, 0.826, 14.526], [5.142, 8.565, 23.586], [3.284, -0.122, 17.724], [-0.187, 6.517, 19.398], [1.08, 7.681, 13.85], [3.393, 2.168, 23.152], [10.111, 2.767, 18.854], [2.688, 8.986, 14.237], [8.912, 3.01, 16.35], [1.604, 5.011, 19.94], [3.395, 3.637, 21.761], [6.895, 3.636, 21.77], [5.382, 3.765, 18.204], [1.651, 6.124, 23.534], [1.571, 7.504, 19.638], [-0.108, 3.64, 21.774], [6.892, 2.163, 23.157], [0.135, 0.005, 17.672], [5.107, 10.17, 19.976], [8.642, 6.123, 23.542], [3.391, 6.283, 19.386], [0.032, 0.945, 19.436], [5.256, 7.361, 19.271], [8.494, 7.562, 19.244], [-0.051, 5.152, 17.856], [1.646, 3.316, 23.582], [6.897, 0.911, 21.57], [3.421, 0.794, 19.505], [3.401, 6.166, 21.576], [-0.115, 0.914, 21.576], [6.655, -0.061, 17.803], [5.145, 4.755, 22.058], [-0.11, 8.886, 21.776], [6.896, 6.164, 21.579], [5.566, 2.761, 16.54], [3.391, 8.885, 21.769], [8.641, 3.315, 23.59], [8.687, 3.943, 18.049], [1.477, 3.764, 18.32], [3.394, 7.417, 23.163], [1.674, 8.878, 18.032], [-0.108, 7.419, 23.17], [8.643, 4.756, 22.066], [1.633, 10.134, 19.896], [5.144, 0.872, 23.522], [6.893, 7.416, 23.166], [3.392, 0.911, 21.57], [8.658, 0.099, 19.763], [6.895, 8.883, 21.772], [5.144, 6.121, 23.536], [0.592, 6.878, 15.662], [-0.109, 2.168, 23.16], [4.338, 9.229, 15.305], [5.144, 9.999, 22.053], [-0.105, 6.166, 21.584], [8.641, 8.567, 23.594], [1.641, 10.003, 22.059], [5.14, 3.314, 23.583], [6.932, 6.34, 19.52], [1.701, 8.638, 15.992], [4.862, 2.108, 19.194], [7.256, 2.759, 18.834], [1.641, 0.876, 23.527], [8.641, 10.003, 22.06], [6.721, 0.943, 19.444], [1.646, 4.756, 22.06], [1.924, 2.118, 19.321], [8.639, 0.873, 23.533], [1.494, 5.148, 15.244], [3.418, 4.604, 18.099], [7.232, 2.157, 15.178], [1.111, 2.702, 13.953], [4.031, 1.287, 15.73], [3.479, 3.198, 14.855], [5.216, 4.946, 19.967], [9.25, 6.722, 15.198], [5.059, 8.78, 17.524], [3.233, 0.03, 12.738], [6.854, 8.177, 16.404], [5.342, 6.835, 10.965], [1.909, 0.486, 14.556], [3.185, 7.504, 17.801], [0.924, 6.767, 11.909], [6.232, 7.204, 13.463], [7.816, 5.828, 13.924], [8.548, 9.192, 17.409], [-0.178, 1.343, 15.479], [6.936, 5.147, 17.848], [0.726, 0.797, 12.132], [6.602, 9.35, 14.549]]}, "notes_on_the_results": {"known_limit": "Where our DFT code holds a lanthanide's 4f shell in the core, it uses pslibrary's PAW files with an added f projector. That projector was set by agreement with VASP, so a repeat in VASP isn't wholly independent. "}, "run_times": ["melt and quench of 2 cells with the learned potential PET-MAD, 64 runs (164 atoms): 1,963 to 4,196 s each on 4 vCPUs (AMD EPYC, Intel Xeon).", "r²SCAN relaxation in VASP, 128 runs (164 atoms): 984 to 3,728 s each on 16 vCPUs (AMD EPYC, Intel Xeon).", "HSE06 single point in VASP, 4 runs (164 atoms): 1,331 to 1,927 s each on 16 vCPUs (AMD EPYC, Intel Xeon)."]}